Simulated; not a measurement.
{"formula": "YPdSn3", "space_group": "I4mm", "property": "electric field gradients and quadrupole couplings", "method": {"name": "r²SCAN", "program": "our DFT code", "known_error": "In our tests on 74 crystals, 83 quadrupole couplings of various elements lay typically 10% from the measured ones, and within 25% four times in five, though small ones can be far off."}, "notes": ["The gradients are for atoms at rest. Vzz is the tensor's principal value of largest size. A coupling is the size of eQVzz/h, for the isotope's tabulated quadrupole moment Q (Stone, IAEA, INDC(NDS)-0833, 2021). A site's number counts its element's sites in the structure's order.", "Spin–orbit coupling is left out, which can move the gradients at and beside Sn. In our tests it moved some heavy elements' by next to nothing, and Bi's in Bi₂Se₃ by over half.", "The gradient at Pd is what is left of large parts that cancel. In our repeats of gradients over 0.3 × 10²¹ V/m² that passed our other checks, our DFT code's and VASP's sizes differed by over a quarter at 3 of 36 sites of Pd and 12 of 55 of Pt.", "The remaining notes are on the crystal's structure and ground state.", "r²SCAN puts grey tin, the reference for Sn, about 0.1 eV per atom too far below white tin, the metal (against the real difference in Mehl et al., arXiv:2010.07168). So a metal's formation energy can be about 0.1 eV too high for each Sn atom, as our fit to measured intermetallics also finds, with a wide scatter. That changes its energy above the hull only where elemental Sn is a competing phase."], "caution": "Some of these results are doubtful; see the notes after them.", "values": {"sites": {"Y": {"Vzz_1e21_V_per_m2": -0.82, "asymmetry": 0.0}, "Pd": {"Vzz_1e21_V_per_m2": -2.69, "asymmetry": 0.0, "Vzz_axis": "along c (towards a neighbouring Sn)", "isotope": "105Pd", "quadrupole_coupling_size_MHz": 42.9, "highest_NQR_line_MHz": 12.9}, "Sn1": {"Vzz_1e21_V_per_m2": -7.36, "asymmetry": 0.0}, "Sn2": {"Vzz_1e21_V_per_m2": 17.7, "asymmetry": 0.41}}}, "structure": {"cell": {"a": 4.829, "c": 10.808}, "sites": [["Y", "2a", 0, 0, 0], ["Pd", "2a", 0, 0, 0.3148], ["Sn", "2a", 0, 0, 0.5511], ["Sn", "4b", 0, 0.5, 0.2205]], "relaxed_in": "r²SCAN", "starting_structure": "a guess, made by putting other elements into a known structure and scaling its cell"}, "ground_state": {"method": "r²SCAN", "program": "our DFT code", "energy_above_hull_meV_per_atom": 199, "magnetic_order": "none"}, "notes_on_the_results": {"notes": ["By Löwdin's projections, Pd's d orbitals hold 9.34 electrons, and dxy + dx²−y² − (dxz + dyz)/2 − dz² is −0.03, with z along the axis of Vzz. These counts move charge from anions to cations, so they compare only between sites with like neighbours, and to about 0.03 electron. A positive imbalance makes Vzz more positive, but uneven p orbitals, which aren't counted, often outweigh it.", "At Y, Sn1 and Sn2, a coarser mesh of k-points may change the gradient by up to a quarter, or by 0.04 × 10²¹ V/m² where it is small.", "The remaining notes are on the crystal's structure and ground state.", "The crystal's relaxation moved far from the starting structure."]}, "run_times": {"this_property": ["Our DFT code, r²SCAN single point with electric field gradients, 2 runs (5 atoms): 30 s (1,600 k-points) and 51 s (3,200 k-points) on 4 vCPUs (AMD EPYC).", "Our DFT code, r²SCAN single point (5 atoms, 800 k-points): 20 s on 4 vCPUs (AMD EPYC).", "Together these used 6.7 vCPU-minutes."]}}